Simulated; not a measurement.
{"formula": "Cs2CrPu2Se6", "space_group": "C2/m", "property": "band gap", "method": {"name": "HSE06, without phonons or spin–orbit coupling", "program": "The DFT code, with its own PAW data", "known_error": "We have no test on such magnets, and in our tests on four magnetic dioxides of actinides HSE06 missed the measured gap by 0.3 eV on average."}, "notes": ["HSE06 can open a false gap in a magnetic chalcogenide, pnictide or intermetallic compound of V, Cr, Fe, Co or Ni that is really a metal, or make a real gap far too wide: in one of our tests three times the measured one.", "HSE06 with spin–orbit coupling isn't set up here for magnets.", "Spin–orbit coupling, which is left out, splits a partly filled f shell, and may change this gap markedly.", "The remaining notes are on the crystal's structure and ground state.", "A partly filled 5f shell has several states in r²SCAN, and a calculation can end in one that is up to 0.1 eV per atom above the lowest, with another gap and another ranking of the magnetic orders.", "Without a U, r²SCAN+rVV10 can turn an insulating sulfide or selenide with moments into a metal, as r²SCAN did GaV₄S₈ in our tests, though most such metals had no gap in HSE06 either.", "r²SCAN+rVV10 can give a metal moments that are too large, or that the real one lacks, and can choose the wrong order."], "caution": "The crystal's structure or ground state is in some doubt; see the notes after the results.", "structure": {"cell": {"a": 7.159, "b": 11.895, "c": 8.761, "beta": 105.74}, "sites": [["Cs", "4g", 0, 0.1752, 0], ["Cr", "2c", 0, 0, 0.5], ["Pu", "4h", 0, 0.3331, 0.5], ["Se", "4i", 0.2394, 0, 0.3223], ["Se", "8j", 0.2177, 0.1533, 0.6778]], "relaxed_in": "r²SCAN+rVV10", "starting_structure": "a calculated one from the Alexandria database"}, "values": {"band_gap_eV": 0.81, "gap_type": null, "least_direct_gap_eV": null, "band_gap_with_spin_orbit_eV": null}, "ground_state": {"method": "r²SCAN+rVV10", "program": "dft", "energy_above_hull_meV_per_atom": 58, "band_gap_eV": 0.0, "band_gap_with_spin_orbit_eV": 0.0, "magnetic_order": "ferromagnetic", "kind_of_order_is_decided_in_this_method": false}, "notes_on_the_results": {"notes": ["By itself the majority spin has a gap of 0.81 eV, and the minority spin one of 3.15.", "The band edges were sought over the whole zone, but the least direct gap wasn't.", "HSE06's state is the lowest that the DFT code found in a search among other orbitals, spin states and valences, in the ground state's cell and magnetic order.", "It lies 9.2 meV per atom below the state that HSE06 reaches without a search, which has no gap.", "Atoms of Pu whose moments are alike in size in r²SCAN+rVV10, at about 4.53 μB, have from 4.52 to 4.86 μB in it.", "Its electrons have less symmetry than the structure, which wasn't relaxed in that state.", "A distortion would probably widen the gap.", "The search can miss a lower state, and doesn't try orders of the charges or orbitals that need a larger cell.", "The gap is from a k-mesh of 45 points, and changes by under 1% on one of 112.", "The structure was relaxed as a metal's, since r²SCAN+rVV10 leaves it no gap.", "The remaining notes are on the crystal's structure and ground state.", "The ground state's moments on plutonium are the spins alone, without the orbital moments that spin–orbit coupling brings. The real moments on plutonium, and their order, may be quite different, or they may vanish.", "The magnetic order is undecided, since the lowest states are too close to rank with confidence.", "The ground state's Fermi level lies less than 0.1 eV above a gap of about 0.4 eV, with 1 electron between them for every 11 atoms. r²SCAN puts the filled 5f levels of plutonium too high and the empty ones too low, which can close a gap, and then makes its magnetic order unreliable."]}, "run_times": {"this_property": ["HSE06 single point (11 atoms, 45 k-points, spin-polarised): 70 s on 16 vCPUs (Intel Xeon).", "HSE06 search for a lower state of the electrons (11 atoms, 45 k-points, spin-polarised): 22 min on 16 vCPUs (Intel Xeon).", "HSE06 single point with a search for the band edges (11 atoms, 45 k-points, spin-polarised): 1.7 min on 16 vCPUs (Intel Xeon).", "HSE06 single point with a search for the band edges, on a denser k-mesh (11 atoms, 112 k-points, spin-polarised): 4.1 min on 16 vCPUs (Intel Xeon).", "Together these used 7.8 vCPU-hours."]}}